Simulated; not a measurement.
{"material": "amorphous Hf₀.₇Nb₀.₃O₁.₅₆N₀.₃₉ on SiGe₃", "family": "amorphous insulators on silicon, germanium and other cubic channels", "design": {"channel": "SiGe3", "host": "Hf", "guest": "Nb", "share": 0.3, "nitrogen": 0.2}, "what": "one periodic stack of amorphous Hf₀.₇Nb₀.₃O₁.₅₆N₀.₃₉ and SiGe₃(001), with two interfaces", "formula": "Hf28Nb12Ge64N18O75Si24", "method": "A stack is periodic, with two abrupt interfaces on SiGe₃(001), and has no native oxide, interlayer, hydrogen or fixed charge. The insulator has just enough extra anions to take the electrons of the faces' cut bonds. The channel is an unstrained, ordered cell of eight atoms, and not a random alloy. The insulator was melted and quenched between the faces by the learned potential PET-MAD, with every mass set to 25 u, under restraints that keep the channel whole, its back bonds free of anions, the anions apart and the film unpolarised. Then r²SCAN relaxed it for up to about eight steps at one k-point, with the channel's inner planes held, and lined up the two sides by the potentials at their atoms. The insulator's edges are medians over 6 cells of the glass alone, which PET-MAD quenched and r²SCAN relaxed. They are from PBE0 with 1/ε∞ of exact exchange, in one snapshot of PET-MAD's zero-point and 300 K vibrations. The channel's edges are HSE06's at r²SCAN's lattice, with the valence edge raised as spin–orbit coupling raises r²SCAN's. The code is our DFT code, but for the channel's lattice and spin–orbit shift and the glass's ε∞, which are VASP's.", "check_against_measurements": {"summary": "This method failed its check, against internal photoemission from one group on 12 channels and photoemission from seven groups on silicon. Between channels, a change in the insulator's conduction edge over the channel's valence edge was 0.68 eV off (root mean square), where 0.5 was allowed and predicting no change gives 0.70. A change of insulator was 0.69 eV off for electrons, against 0.64, and 0.87 for holes, against 0.92. Without silica, both were about twice as far off as predicting no change. Against internal photoemission, the conduction edges of insulators other than silica lay 0.5 eV too low on silicon, on average, and 0.5 eV too high on germanium. Barriers for holes were 0.7 eV too high on average, and Al₂O₃'s and HfO₂'s on silicon 0.9 to 2.3 eV too high. Nine of the alloy channels weren't compared, SiGe among them. The channel's gap, which the barrier for electrons subtracts, is unchecked, as are the density, the permittivity and the bonds.", "properties": {}}, "caveats": ["The potential feels no long-range field, and it sets where the ions near the interface end up, and so the interface's dipole. Melting eight pairs again in r²SCAN moved their mean barriers by up to 0.7 eV, and the standard errors leave that out.", "A stack has a gap if r²SCAN gives it over 0.3 eV at its one k-point. The others are averaged in, and the mean is unsound if they are the majority.", "By our own rule, a cell is partly crystallised if its cations' strongest Bragg peak is over half a perfect crystal's. Glassy ones have 0.15 to 0.4 of it, and some lie between.", "The hybrid's gaps of these glasses can miss those of real films by about 2 eV either way. Silica's is 9.9 eV against a measured 8.9 (Afanas'ev and Stesmans, 2000)."], "this_stack": {"electron_barrier_ev": 1.271, "hole_barrier_ev": 2.019, "r2scan_gap_at_one_k_point_ev": 0.31}, "mean_of_all_stacks": {"electron_barrier_ev": 0.993, "hole_barrier_ev": 2.296, "percent_with_a_gap": 100.0}, "partly_crystallised": false, "strongest_bragg_peak_of_the_cations": 0.341, "mean_atom_of_the_channel_faces": {"bonds_to_insulator_anions": 1.938, "bonds_to_insulator_cations": 0.0, "bonds_along_the_face": 0.0, "share_with_under_four_bonds": 0.062}, "largest_force_left_ev_angstrom": 0.097, "quench_ps": 14.1, "structure_from_learned_potential": {"lattice_angstrom": [[11.229, 0.0, 0.0], [0.0, 11.229, 0.0], [0.0, 0.0, 30.079]], "sites_fractional": [["Ge", 0.0367, 0.012, 0.4697], ["Ge", 0.2442, 0.2568, 0.4655], ["Ge", 0.005, 0.4975, 0.4722], ["Ge", 0.2737, 0.748, 0.4718], ["Ge", 0.4967, 0.9685, 0.4631], ["Ge", 0.8001, 0.2793, 0.465], ["Ge", 0.5196, 0.5146, 0.4583], ["Ge", 0.7342, 0.7174, 0.4666], ["Ge", 0.3808, 0.1227, 0.4223], ["Ge", 0.3782, 0.6271, 0.4155], ["Ge", 0.8898, 0.1214, 0.42], ["Ge", 0.8797, 0.6127, 0.42], ["Si", 0.1273, 0.3885, 0.4188], ["Si", 0.1396, 0.8682, 0.4228], ["Si", 0.6425, 0.374, 0.4194], ["Si", 0.6377, 0.8652, 0.4177], ["Si", 0.2513, 0.9996, 0.3754], ["Si", 0.2509, 0.5027, 0.3728], ["Si", 0.7537, 0.0013, 0.3751], ["Si", 0.7519, 0.4996, 0.3722], ["Ge", 0.0087, 0.2539, 0.3734], ["Ge", 0.0027, 0.7517, 0.3766], ["Ge", 0.5066, 0.2515, 0.3757], ["Ge", 0.505, 0.7539, 0.3716], ["Ge", 0.1264, 0.1236, 0.3267], ["Ge", 0.3736, 0.3764, 0.3267], ["Ge", 0.1264, 0.6236, 0.3267], ["Ge", 0.3736, 0.8764, 0.3267], ["Ge", 0.6264, 0.1236, 0.3267], ["Ge", 0.8736, 0.3764, 0.3267], ["Ge", 0.6264, 0.6236, 0.3267], ["Ge", 0.8736, 0.8764, 0.3267], ["Ge", 0.0014, 0.9986, 0.2789], ["Ge", 0.2486, 0.2514, 0.2789], ["Ge", 0.0014, 0.4986, 0.2789], ["Ge", 0.2486, 0.7514, 0.2789], ["Ge", 0.5014, 0.9986, 0.2789], ["Ge", 0.7486, 0.2514, 0.2789], ["Ge", 0.5014, 0.4986, 0.2789], ["Ge", 0.7486, 0.7514, 0.2789], ["Ge", 0.3736, 0.1236, 0.2323], ["Ge", 0.3736, 0.6236, 0.2323], ["Ge", 0.8736, 0.1236, 0.2323], ["Ge", 0.8736, 0.6236, 0.2323], ["Si", 0.1264, 0.3764, 0.2323], ["Si", 0.1264, 0.8764, 0.2323], ["Si", 0.6264, 0.3764, 0.2323], ["Si", 0.6264, 0.8764, 0.2323], ["Si", 0.2486, 0.9986, 0.1867], ["Si", 0.2486, 0.4986, 0.1867], ["Si", 0.7486, 0.9986, 0.1867], ["Si", 0.7486, 0.4986, 0.1867], ["Ge", 0.0014, 0.2514, 0.1867], ["Ge", 0.0014, 0.7514, 0.1867], ["Ge", 0.5014, 0.2514, 0.1867], ["Ge", 0.5014, 0.7514, 0.1867], ["Ge", 0.1264, 0.1236, 0.14], ["Ge", 0.3736, 0.3764, 0.14], ["Ge", 0.1264, 0.6236, 0.14], ["Ge", 0.3736, 0.8764, 0.14], ["Ge", 0.6264, 0.1236, 0.14], ["Ge", 0.8736, 0.3764, 0.14], ["Ge", 0.6264, 0.6236, 0.14], ["Ge", 0.8736, 0.8764, 0.14], ["Ge", 0.9966, 0.0019, 0.0895], ["Ge", 0.2482, 0.2518, 0.0935], ["Ge", 0.9953, 0.5056, 0.0893], ["Ge", 0.2416, 0.7553, 0.0879], ["Ge", 0.5002, 0.9978, 0.0908], ["Ge", 0.747, 0.2551, 0.091], ["Ge", 0.4945, 0.505, 0.0907], ["Ge", 0.7458, 0.752, 0.0942], ["Ge", 0.3712, 0.126, 0.0459], ["Ge", 0.3539, 0.6152, 0.0408], ["Ge", 0.8522, 0.1159, 0.0421], ["Ge", 0.8665, 0.6415, 0.0429], ["Si", 0.1208, 0.3695, 0.0472], ["Si", 0.1254, 0.8895, 0.0385], ["Si", 0.6317, 0.3905, 0.0455], ["Si", 0.6153, 0.8594, 0.0467], ["Si", 0.2394, 0.0334, 0.9938], ["Si", 0.2506, 0.4603, 0.9964], ["Si", 0.7312, 0.9724, 0.9982], ["Si", 0.7245, 0.5347, 0.9972], ["Ge", 0.0164, 0.2206, 0.0022], ["Ge", 0.9595, 0.8037, 0.9939], ["Ge", 0.4839, 0.2798, 0.0041], ["Ge", 0.4983, 0.7247, 0.9952], ["N", 0.219, 0.698, 0.6221], ["O", 0.7806, 0.132, 0.9103], ["O", 0.5234, 0.0455, 0.6034], ["Hf", 0.648, 0.8982, 0.6278], ["O", 0.2668, 0.0486, 0.6931], ["O", 0.7536, 0.04, 0.5928], ["O", 0.48, 0.1254, 0.695], ["O", 0.3271, 0.9222, 0.6196], ["Nb", 0.6736, 0.2762, 0.8121], ["O", 0.3114, 0.0698, 0.5597], ["O", 0.1335, 0.1256, 0.9797], ["O", 0.6723, 0.8187, 0.8063], ["Hf", 0.6484, 0.8073, 0.7363], ["O", 0.7733, 0.6589, 0.7512], ["Nb", 0.693, 0.5195, 0.7359], ["O", 0.1307, 0.1461, 0.4786], ["N", 0.0791, 0.7966, 0.8034], ["O", 0.8002, 0.5063, 0.9523], ["O", 0.5218, 0.2482, 0.5367], ["O", 0.0472, 0.2992, 0.8594], ["O", 0.5487, 0.6285, 0.863], ["O", 0.0074, 0.3608, 0.7572], ["O", 0.3656, 0.3836, 0.7115], ["O", 0.7516, 0.2897, 0.5866], ["O", 0.7908, 0.1879, 0.75], ["Nb", 0.6762, 0.731, 0.862], ["N", 0.8071, 0.6328, 0.8469], ["Hf", 0.1405, 0.1327, 0.5518], ["O", 0.3633, 0.3738, 0.9816], ["O", 0.0111, 0.6546, 0.5653], ["O", 0.9125, 0.3644, 0.6406], ["Hf", 0.9478, 0.4295, 0.8181], ["O", 0.996, 0.5067, 0.8809], ["N", 0.4493, 0.7727, 0.9405], ["O", 0.1399, 0.466, 0.6781], ["O", 0.4556, 0.0837, 0.8695], ["N", 0.5259, 0.7979, 0.5935], ["O", 0.9872, 0.5915, 0.7905], ["Hf", 0.0906, 0.3118, 0.6418], ["Hf", 0.1675, 0.4446, 0.8858], ["N", 0.295, 0.2734, 0.7859], ["Hf", 0.0444, 0.9681, 0.8236], ["O", 0.7233, 0.7799, 0.6765], ["O", 0.3876, 0.2825, 0.6226], ["Hf", 0.4053, 0.9564, 0.7226], ["N", 0.2193, 0.5905, 0.7487], ["O", 0.7205, 0.2601, 0.6704], ["N", 0.5701, 0.2758, 0.7592], ["Nb", 0.8546, 0.6942, 0.5723], ["O", 0.7519, 0.0263, 0.6759], ["Hf", 0.4264, 0.4489, 0.6503], ["O", 0.59, 0.4595, 0.683], ["O", 0.0863, 0.4358, 0.5847], ["Hf", 0.4304, 0.9256, 0.5577], ["O", 0.8859, 0.8795, 0.8461], ["Hf", 0.5461, 0.9679, 0.8199], ["O", 0.8483, 0.8642, 0.7453], ["O", 0.321, 0.4937, 0.5942], ["Nb", 0.4137, 0.2437, 0.7423], ["Hf", 0.4068, 0.364, 0.5542], ["O", 0.4278, 0.4581, 0.4998], ["O", 0.4089, 0.0676, 0.7821], ["Hf", 0.8895, 0.7437, 0.7963], ["O", 0.9995, 0.6995, 0.6877], ["Hf", 0.3128, 0.1434, 0.8361], ["O", 0.05, 0.9899, 0.5277], ["Hf", 0.9227, 0.3804, 0.5654], ["O", 0.3788, 0.8664, 0.4899], ["Hf", 0.6403, 0.1275, 0.5495], ["O", 0.8377, 0.8242, 0.6126], ["O", 0.8226, 0.3133, 0.8511], ["Nb", 0.6979, 0.4221, 0.6284], ["Hf", 0.3971, 0.772, 0.6416], ["O", 0.2967, 0.8056, 0.7092], ["Hf", 0.8848, 0.6196, 0.9125], ["O", 0.1747, 0.2524, 0.7034], ["O", 0.1748, 0.4771, 0.9513], ["O", 0.4668, 0.8411, 0.7703], ["O", 0.5298, 0.2651, 0.9461], ["O", 0.6626, 0.1187, 0.8236], ["O", 0.7592, 0.7597, 0.9168], ["Hf", 0.4804, 0.9484, 0.9218], ["N", 0.521, 0.8711, 0.6818], ["O", 0.3376, 0.6805, 0.8125], ["Nb", 0.16, 0.6465, 0.8084], ["O", 0.388, 0.499, 0.9011], ["O", 0.9745, 0.0605, 0.8802], ["Hf", 0.8494, 0.1657, 0.6246], ["O", 0.3292, 0.003, 0.9534], ["N", 0.7715, 0.4118, 0.7751], ["N", 0.801, 0.7479, 0.5192], ["O", 0.4361, 0.8584, 0.861], ["O", 0.7992, 0.5286, 0.5889], ["O", 0.6076, 0.6096, 0.9825], ["Nb", 0.1841, 0.6004, 0.5737], ["Hf", 0.1881, 0.398, 0.7472], ["Nb", 0.096, 0.0862, 0.7065], ["O", 0.6446, 0.9251, 0.8787], ["O", 0.9967, 0.725, 0.9441], ["N", 0.9007, 0.3813, 0.4954], ["O", 0.3837, 0.6104, 0.6785], ["Hf", 0.8986, 0.837, 0.6815], ["O", 0.6134, 0.623, 0.4829], ["Hf", 0.8741, 0.3255, 0.7122], ["O", 0.1977, 0.021, 0.8457], ["Nb", 0.6688, 0.1266, 0.7148], ["O", 0.5556, 0.3419, 0.8532], ["N", 0.56, 0.9946, 0.516], ["Nb", 0.448, 0.3474, 0.901], ["Nb", 0.9197, 0.2169, 0.8943], ["O", 0.1815, 0.1637, 0.6193], ["O", 0.0552, 0.0575, 0.7659], ["O", 0.2499, 0.2864, 0.5249], ["N", 0.8575, 0.9215, 0.9714], ["Hf", 0.3852, 0.6823, 0.7476], ["O", 0.0303, 0.9582, 0.6748], ["O", 0.7524, 0.1722, 0.5026], ["Hf", 0.3877, 0.6888, 0.8811], ["N", 0.5581, 0.4378, 0.5991], ["O", 0.6196, 0.9956, 0.7516], ["O", 0.2967, 0.2863, 0.8834], ["Hf", 0.8129, 0.9559, 0.9037], ["O", 0.6241, 0.9974, 0.962], ["O", 0.1521, 0.4595, 0.8158], ["Hf", 0.1626, 0.6431, 0.6841], ["N", 0.9849, 0.2119, 0.5797], ["O", 0.9677, 0.2773, 0.9489], ["N", 0.9718, 0.1873, 0.6803], ["O", 0.8024, 0.4878, 0.69], ["N", 0.2383, 0.6733, 0.522], ["O", 0.5578, 0.6361, 0.7449], ["Hf", 0.3528, 0.1042, 0.63], ["O", 0.2063, 0.6248, 0.8738]]}, "structure_after_r2scan": {"lattice_angstrom": [[11.229, 0.0, 0.0], [0.0, 11.229, 0.0], [0.0, 0.0, 30.079]], "sites_fractional": [["Ge", 0.0282, 0.0141, 0.47], ["Ge", 0.235, 0.2559, 0.4663], ["Ge", 0.005, 0.499, 0.477], ["Ge", 0.2679, 0.7546, 0.4744], ["Ge", 0.4959, 0.9714, 0.4649], ["Ge", 0.7935, 0.2868, 0.4679], ["Ge", 0.5166, 0.5144, 0.4595], ["Ge", 0.7319, 0.7174, 0.4673], ["Ge", 0.3796, 0.1258, 0.4235], ["Ge", 0.3714, 0.628, 0.4179], ["Ge", 0.8819, 0.1255, 0.4215], ["Ge", 0.8823, 0.6104, 0.4206], ["Si", 0.1207, 0.39, 0.419], ["Si", 0.134, 0.8701, 0.4234], ["Si", 0.6405, 0.377, 0.4191], ["Si", 0.6341, 0.8669, 0.4182], ["Si", 0.2507, 0.0006, 0.3766], ["Si", 0.2488, 0.5012, 0.3734], ["Si", 0.7521, 0.001, 0.3753], ["Si", 0.7522, 0.5022, 0.3729], ["Ge", 0.0066, 0.2526, 0.3746], ["Ge", 0.0013, 0.751, 0.3763], ["Ge", 0.5057, 0.2522, 0.3758], ["Ge", 0.5018, 0.752, 0.373], ["Ge", 0.1264, 0.1236, 0.3267], ["Ge", 0.3736, 0.3764, 0.3267], ["Ge", 0.1264, 0.6236, 0.3267], ["Ge", 0.3736, 0.8764, 0.3267], ["Ge", 0.6264, 0.1236, 0.3267], ["Ge", 0.8736, 0.3764, 0.3267], ["Ge", 0.6264, 0.6236, 0.3267], ["Ge", 0.8736, 0.8764, 0.3267], ["Ge", 0.0014, 0.9986, 0.2789], ["Ge", 0.2486, 0.2514, 0.2789], ["Ge", 0.0014, 0.4986, 0.2789], ["Ge", 0.2486, 0.7514, 0.2789], ["Ge", 0.5014, 0.9986, 0.2789], ["Ge", 0.7486, 0.2514, 0.2789], ["Ge", 0.5014, 0.4986, 0.2789], ["Ge", 0.7486, 0.7514, 0.2789], ["Ge", 0.3736, 0.1236, 0.2323], ["Ge", 0.3736, 0.6236, 0.2323], ["Ge", 0.8736, 0.1236, 0.2323], ["Ge", 0.8736, 0.6236, 0.2323], ["Si", 0.1264, 0.3764, 0.2323], ["Si", 0.1264, 0.8764, 0.2323], ["Si", 0.6264, 0.3764, 0.2323], ["Si", 0.6264, 0.8764, 0.2323], ["Si", 0.2486, 0.9986, 0.1867], ["Si", 0.2486, 0.4986, 0.1867], ["Si", 0.7486, 0.9986, 0.1867], ["Si", 0.7486, 0.4986, 0.1867], ["Ge", 0.0014, 0.2514, 0.1867], ["Ge", 0.0014, 0.7514, 0.1867], ["Ge", 0.5014, 0.2514, 0.1867], ["Ge", 0.5014, 0.7514, 0.1867], ["Ge", 0.1264, 0.1236, 0.14], ["Ge", 0.3736, 0.3764, 0.14], ["Ge", 0.1264, 0.6236, 0.14], ["Ge", 0.3736, 0.8764, 0.14], ["Ge", 0.6264, 0.1236, 0.14], ["Ge", 0.8736, 0.3764, 0.14], ["Ge", 0.6264, 0.6236, 0.14], ["Ge", 0.8736, 0.8764, 0.14], ["Ge", 0.9972, 0.0012, 0.0897], ["Ge", 0.2495, 0.2505, 0.0942], ["Ge", 0.9963, 0.5044, 0.0906], ["Ge", 0.2427, 0.7532, 0.0887], ["Ge", 0.5017, 0.9963, 0.0922], ["Ge", 0.7488, 0.2537, 0.092], ["Ge", 0.495, 0.5041, 0.0911], ["Ge", 0.7474, 0.7498, 0.0947], ["Ge", 0.3743, 0.1236, 0.047], ["Ge", 0.3551, 0.6147, 0.0408], ["Ge", 0.8535, 0.1163, 0.0422], ["Ge", 0.8701, 0.6384, 0.0435], ["Si", 0.1203, 0.3685, 0.0486], ["Si", 0.1264, 0.8861, 0.0394], ["Si", 0.6331, 0.3874, 0.0466], ["Si", 0.6165, 0.859, 0.0481], ["Si", 0.2408, 0.0309, 0.9965], ["Si", 0.2526, 0.4556, 0.9988], ["Si", 0.7343, 0.9706, 0.0005], ["Si", 0.7259, 0.5321, 0.9999], ["Ge", 0.0185, 0.2204, 0.0035], ["Ge", 0.9623, 0.7999, 0.9951], ["Ge", 0.4872, 0.2757, 0.0062], ["Ge", 0.5019, 0.7249, 0.9973], ["N", 0.2039, 0.7012, 0.6261], ["O", 0.783, 0.1291, 0.9162], ["O", 0.514, 0.0417, 0.6053], ["Hf", 0.6396, 0.8976, 0.6293], ["O", 0.2665, 0.0501, 0.6949], ["O", 0.7459, 0.0442, 0.5952], ["O", 0.4788, 0.1263, 0.6961], ["O", 0.3178, 0.921, 0.6209], ["Nb", 0.6733, 0.2736, 0.8109], ["O", 0.3013, 0.0671, 0.5607], ["O", 0.1353, 0.1238, 0.9824], ["O", 0.6715, 0.8216, 0.8085], ["Hf", 0.6437, 0.8065, 0.7384], ["O", 0.7662, 0.6582, 0.7543], ["Nb", 0.6871, 0.5198, 0.7377], ["O", 0.1235, 0.145, 0.4791], ["N", 0.077, 0.7935, 0.8078], ["O", 0.7963, 0.5024, 0.9539], ["O", 0.4996, 0.2389, 0.5473], ["O", 0.0461, 0.2932, 0.8607], ["O", 0.546, 0.6287, 0.8597], ["O", 0.0022, 0.3596, 0.7585], ["O", 0.3611, 0.3876, 0.715], ["O", 0.7519, 0.2951, 0.5892], ["O", 0.7835, 0.1902, 0.7523], ["Nb", 0.6718, 0.7342, 0.8643], ["N", 0.8015, 0.6359, 0.8496], ["Hf", 0.1313, 0.1314, 0.5531], ["O", 0.3639, 0.3674, 0.9871], ["O", 0.0015, 0.647, 0.5673], ["O", 0.9165, 0.3704, 0.6436], ["Hf", 0.943, 0.4268, 0.8192], ["O", 0.9892, 0.5033, 0.8831], ["N", 0.4571, 0.7716, 0.9419], ["O", 0.1395, 0.4665, 0.6815], ["O", 0.4535, 0.0824, 0.872], ["N", 0.5174, 0.7964, 0.596], ["O", 0.982, 0.5908, 0.7941], ["Hf", 0.0942, 0.311, 0.6437], ["Hf", 0.1561, 0.4332, 0.8882], ["N", 0.2891, 0.2724, 0.7875], ["Hf", 0.0434, 0.9677, 0.8241], ["O", 0.717, 0.7789, 0.6784], ["O", 0.3541, 0.2908, 0.6262], ["Hf", 0.403, 0.9573, 0.7252], ["N", 0.2157, 0.5895, 0.7528], ["O", 0.717, 0.2605, 0.672], ["N", 0.5611, 0.2743, 0.7618], ["Nb", 0.8465, 0.6957, 0.5735], ["O", 0.7481, 0.0255, 0.6784], ["Hf", 0.4151, 0.4528, 0.6531], ["O", 0.5811, 0.4614, 0.6845], ["O", 0.0912, 0.4383, 0.5887], ["Hf", 0.4187, 0.9212, 0.5584], ["O", 0.885, 0.8782, 0.8481], ["Hf", 0.5456, 0.9695, 0.8217], ["O", 0.8442, 0.8623, 0.7468], ["O", 0.323, 0.5089, 0.5949], ["Nb", 0.4042, 0.2431, 0.743], ["Hf", 0.3927, 0.3675, 0.5564], ["O", 0.4287, 0.4537, 0.5014], ["O", 0.406, 0.0684, 0.7848], ["Hf", 0.8859, 0.7439, 0.7984], ["O", 0.9931, 0.6994, 0.6925], ["Hf", 0.3119, 0.1452, 0.8383], ["O", 0.0372, 0.9928, 0.5281], ["Hf", 0.9235, 0.3907, 0.5699], ["O", 0.376, 0.8729, 0.4884], ["Hf", 0.6301, 0.1274, 0.5522], ["O", 0.8318, 0.8241, 0.6141], ["O", 0.8206, 0.3099, 0.8533], ["Nb", 0.6872, 0.4235, 0.6298], ["Hf", 0.3888, 0.7738, 0.6439], ["O", 0.2915, 0.8083, 0.7131], ["Hf", 0.879, 0.619, 0.9147], ["O", 0.1729, 0.2512, 0.7052], ["O", 0.1804, 0.47, 0.9529], ["O", 0.4657, 0.8417, 0.7726], ["O", 0.5311, 0.2607, 0.9484], ["O", 0.6641, 0.1162, 0.8251], ["O", 0.7571, 0.7589, 0.9201], ["Hf", 0.4834, 0.9494, 0.9238], ["N", 0.5145, 0.871, 0.6833], ["O", 0.3298, 0.6898, 0.8158], ["Nb", 0.1573, 0.6416, 0.8124], ["O", 0.4183, 0.5033, 0.9109], ["O", 0.9704, 0.0605, 0.8806], ["Hf", 0.8469, 0.1683, 0.6254], ["O", 0.3299, 0.9989, 0.9561], ["N", 0.7678, 0.4125, 0.7771], ["N", 0.7952, 0.7508, 0.5202], ["O", 0.441, 0.8568, 0.8639], ["O", 0.7877, 0.5343, 0.5918], ["O", 0.6104, 0.6096, 0.9869], ["Nb", 0.1798, 0.6089, 0.5766], ["Hf", 0.1829, 0.3968, 0.7497], ["Nb", 0.0918, 0.0835, 0.7056], ["O", 0.6469, 0.9274, 0.8812], ["O", 0.9965, 0.7218, 0.9447], ["N", 0.895, 0.384, 0.4991], ["O", 0.3715, 0.6131, 0.6812], ["Hf", 0.8922, 0.8354, 0.6831], ["O", 0.6117, 0.6222, 0.4832], ["Hf", 0.8701, 0.3275, 0.7131], ["O", 0.1945, 0.0246, 0.847], ["Nb", 0.6632, 0.127, 0.7155], ["O", 0.5588, 0.3404, 0.8542], ["N", 0.5543, 0.9911, 0.519], ["Nb", 0.4561, 0.3493, 0.903], ["Nb", 0.9153, 0.2159, 0.8962], ["O", 0.1675, 0.1485, 0.6223], ["O", 0.0553, 0.0513, 0.7652], ["O", 0.2394, 0.2861, 0.5257], ["N", 0.8596, 0.918, 0.9739], ["Hf", 0.3797, 0.6852, 0.7512], ["O", 0.0237, 0.9561, 0.6749], ["O", 0.7288, 0.1835, 0.5031], ["Hf", 0.3911, 0.685, 0.8832], ["N", 0.5467, 0.4304, 0.6016], ["O", 0.6142, 0.9955, 0.7525], ["O", 0.301, 0.2949, 0.8842], ["Hf", 0.8156, 0.9536, 0.9058], ["O", 0.6255, 0.9967, 0.9653], ["O", 0.1439, 0.4556, 0.8179], ["Hf", 0.1566, 0.643, 0.6883], ["N", 0.9819, 0.2195, 0.5812], ["O", 0.9735, 0.2784, 0.95], ["N", 0.9682, 0.1886, 0.6816], ["O", 0.7959, 0.4888, 0.6919], ["N", 0.2409, 0.7015, 0.5291], ["O", 0.5505, 0.636, 0.7459], ["Hf", 0.3443, 0.103, 0.6305], ["O", 0.2143, 0.6069, 0.8765]]}, "definitions": "The barrier for holes is the channel's valence edge less the insulator's, and that for electrons is the insulator's conduction edge less the channel's. By our own rule, the glass's valence edge passes over one filled level for every 20 anions, which in oxides usually puts it 0.2 to 0.7 eV under the highest, and with nitrogen can put it further. Its conduction edge passes over up to as many empty levels that are spread over fewer than ten atoms.", "run_times": ["r²SCAN and HSE06 on the channel's crystal in our DFT code (8 atoms): 227 s on 16 vCPUs (AMD EPYC).", "melt, quench and vibrations of the glass with PET-MAD, 6 runs (100 atoms): 852 to 2,712 s each on 4 vCPUs (AMD EPYC, Intel Xeon).", "r²SCAN relaxation of the glass in our DFT code, 6 runs (100 atoms): 165 to 1,984 s each on 16 vCPUs (AMD EPYC, Intel Xeon).", "levels of the glass in our DFT code, once with HSE06 and twice with dielectric-dependent PBE0, 6 runs (100 atoms): 348 to 822 s each on 16 vCPUs (AMD EPYC, Intel Xeon).", "melt and quench of the insulator on the channel with PET-MAD, 10 runs (221 atoms): 824 to 1,153 s each on 16 vCPUs (AMD EPYC, Intel Xeon).", "r²SCAN relaxation of the stack in our DFT code, 10 runs (221 atoms): 248 to 1,446 s each on 16 vCPUs (AMD EPYC, Intel Xeon)."]}